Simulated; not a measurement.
{"formula": "BiCd(BF4)F6", "space_group": "P2_1/c", "property": "band gap", "method": {"name": "HSE06, without phonons or spin–orbit coupling, but for the values that name the coupling", "program": "dft"}, "notes": ["The change that spin–orbit coupling makes to the gap is from HSE06 made self-consistent with it."], "structure": {"cell": {"a": 8.334, "b": 9.422, "c": 8.983, "beta": 92.9}, "sites": [["Bi", "4e", 0.1661, 0.0652, 0.2692], ["Cd", "4e", 0.3251, 0.0239, 0.7113], ["B", "4e", 0.4383, 0.7277, 0.4962], ["F", "4e", 0.0767, 0.5734, 0.2447], ["F", "4e", 0.1776, 0.0771, 0.0506], ["F", "4e", 0.1595, 0.6434, 0.7669], ["F", "4e", 0.1573, 0.0735, 0.4936], ["F", "4e", 0.179, 0.22, 0.7753], ["F", "4e", 0.3343, 0.6708, 0.0528], ["F", "4e", 0.3502, 0.6387, 0.398], ["F", "4e", 0.4092, 0.0574, 0.3029], ["F", "4e", 0.4409, 0.204, 0.5805], ["F", "4e", 0.4917, 0.1465, 0.8879]], "relaxed_in": "r²SCAN", "starting_structure": "a calculated one from the Materials Project"}, "values": {"band_gap_eV": 4.68, "gap_type": "direct", "valence_top_at": "Γ", "conduction_bottom_at": "Γ", "least_direct_gap_eV": 4.68, "band_gap_with_spin_orbit_eV": 4.71, "least_direct_gap_with_spin_orbit_eV": 4.71}, "ground_state": {"method": "r²SCAN", "program": "dft", "energy_above_hull_meV_per_atom": 0, "band_gap_eV": 3.24, "band_gap_with_spin_orbit_eV": 3.27, "magnetic_order": "none"}, "notes_on_the_results": {"on_the_method": {"known_error": "In our tests on ten ionic halides to which it gave 4 to 6 eV, HSE06 was 1.1 to 2.6 eV narrower than the measured band gap."}}, "run_times": {"this_property": ["HSE06 single point with band energies (52 atoms, 8 k-points, bands at 4 k-points): 39 s on 32 vCPUs (Intel Xeon).", "HSE06 single point (52 atoms, 8 k-points): 23 s on 16 vCPUs (AMD EPYC).", "HSE06+SOC single point (52 atoms, 8 k-points): 2.7 min on 32 vCPUs (AMD EPYC).", "Together these used 1.9 vCPU-hours."]}}